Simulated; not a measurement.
{"series": "Sb on As's site in different crystals, at a charge of 0, as a scatterer of heat", "what_changes": "the host, in order of its own conductivity", "about": "These values are gathered from the members' own records, and the series may have further members that aren't given here. A pair of members is compared in the methods that have both. The methods disagree on it if two put it in opposite orders, each by more than any stated margin, and it's otherwise too close to tell if one is within that margin. Signs are counted likewise. A percentage is null where the mean size is within the margin. Agreement between methods doesn't show that they're right.", "quantities": [{"quantity": "the thermal resistivity that 1e20 defects per cm³ add at 300 K, in m K/kW", "methods_and_checks": ["Each value is from VASP's force constants in that method, our T-matrix for one defect, and phono3py's Boltzmann equation, with our own sum over the three lowest branches. HSE06 and PBEsol take part of their force constants from r²SCAN, so the three aren't independent. Scattering by free carriers is left out, and for dopants that give them the measured added resistivity is typically four times r²SCAN's. For other impurities r²SCAN's is typically off by a factor of 1.6, either way. Both missed our pass mark of 1.5. Defects nearly always lower the conductivity, so the tally of signs says little here."], "members": [{"member": "InAs", "r²SCAN": 8.74, "HSE06": 7.07, "PBEsol": 10.2}, {"member": "GaAs", "r²SCAN": 5.01, "HSE06": 4.68, "PBEsol": 6.09}, {"member": "AlAs", "r²SCAN": 9.67, "HSE06": 9.28, "PBEsol": 9.4}, {"member": "BAs", "r²SCAN": 3.96, "HSE06": 3.78, "PBEsol": 3.86}], "agreement": {"all methods": {"on_each_member's_sign": {"agree": 4, "disagree": 0}, "on_each_pair's_order": {"agree": 5, "disagree": 1}}, "HSE06 against r²SCAN": {"on_each_member's_sign": {"agree": 4, "disagree": 0}, "on_each_pair's_order": {"agree": 6, "disagree": 0}, "mean_difference": -0.643, "mean_absolute_difference_as_percent_of_the_mean_size": 9.4, "mean_absolute_difference_in_changes_between_members_as_percent_of_their_mean_size": 21.7}, "PBEsol against r²SCAN": {"on_each_member's_sign": {"agree": 4, "disagree": 0}, "on_each_pair's_order": {"agree": 5, "disagree": 1}, "mean_difference": 0.542, "mean_absolute_difference_as_percent_of_the_mean_size": 10.6, "mean_absolute_difference_in_changes_between_members_as_percent_of_their_mean_size": 30.5}}}, {"quantity": "the fall in the conductivity, as a mean over directions, at 300 K with 1e20 defects per cm³, in per cent", "methods_and_checks": ["Each value is from VASP's force constants in that method, our T-matrix for one defect, and phono3py's Boltzmann equation, with our own sum over the three lowest branches. HSE06 and PBEsol take part of their force constants from r²SCAN, so the three aren't independent. Scattering by free carriers is left out, and for dopants that give them the measured added resistivity is typically four times r²SCAN's. For other impurities r²SCAN's is typically off by a factor of 1.6, either way. Both missed our pass mark of 1.5. Defects nearly always lower the conductivity, so the tally of signs says little here."], "members": [{"member": "InAs", "r²SCAN": 18.1, "HSE06": 16.7, "PBEsol": 18.1}, {"member": "GaAs", "r²SCAN": 17.8, "HSE06": 18.0, "PBEsol": 18.4}, {"member": "AlAs", "r²SCAN": 49.1, "HSE06": 48.0, "PBEsol": 39.9}, {"member": "BAs", "r²SCAN": 85.1, "HSE06": 85.9, "PBEsol": 82.8}], "agreement": {"margin": 1.0, "all methods": {"on_each_member's_sign": {"agree": 4, "disagree": 0}, "on_each_pair's_order": {"agree": 5, "disagree": 0, "too_close_to_tell": 1}}, "HSE06 against r²SCAN": {"on_each_member's_sign": {"agree": 4, "disagree": 0}, "on_each_pair's_order": {"agree": 5, "disagree": 0, "too_close_to_tell": 1}, "mean_difference": -0.375, "mean_absolute_difference_as_percent_of_the_mean_size": 2.1, "mean_absolute_difference_in_changes_between_members_as_percent_of_their_mean_size": 3.4}, "PBEsol against r²SCAN": {"on_each_member's_sign": {"agree": 4, "disagree": 0}, "on_each_pair's_order": {"agree": 5, "disagree": 0, "too_close_to_tell": 1}, "mean_difference": -2.73, "mean_absolute_difference_as_percent_of_the_mean_size": 7.1, "mean_absolute_difference_in_changes_between_members_as_percent_of_their_mean_size": 13.6}}}, {"quantity": "the guest's mean stiffness against being moved alone, as a change in per cent from that of the atom that it replaces", "methods_and_checks": ["Each value is from VASP's force constants in that method, our T-matrix for one defect, and phono3py's Boltzmann equation, with our own sum over the three lowest branches. HSE06 and PBEsol take part of their force constants from r²SCAN, so the three aren't independent. Scattering by free carriers is left out, and for dopants that give them the measured added resistivity is typically four times r²SCAN's. For other impurities r²SCAN's is typically off by a factor of 1.6, either way. Both missed our pass mark of 1.5."], "members": [{"member": "InAs", "r²SCAN": -1.0, "HSE06": -1.0, "PBEsol": -2.0}, {"member": "GaAs", "r²SCAN": 2.0, "HSE06": 1.0, "PBEsol": 0.0}, {"member": "AlAs", "r²SCAN": 1.0, "HSE06": 1.0, "PBEsol": 0.0}, {"member": "BAs", "r²SCAN": 4.0, "HSE06": 4.0, "PBEsol": 3.0}], "agreement": {"margin": 2.0, "all methods": {"on_each_member's_sign": {"agree": 1, "disagree": 0, "too_close_to_tell": 3}, "on_each_pair's_order": {"agree": 2, "disagree": 0, "too_close_to_tell": 4}}, "HSE06 against r²SCAN": {"on_each_member's_sign": {"agree": 1, "disagree": 0, "too_close_to_tell": 3}, "on_each_pair's_order": {"agree": 2, "disagree": 0, "too_close_to_tell": 4}, "mean_difference": -0.25, "mean_absolute_difference_as_percent_of_the_mean_size": null, "mean_absolute_difference_in_changes_between_members_as_percent_of_their_mean_size": 18.8}, "PBEsol against r²SCAN": {"on_each_member's_sign": {"agree": 1, "disagree": 0, "too_close_to_tell": 3}, "on_each_pair's_order": {"agree": 2, "disagree": 0, "too_close_to_tell": 4}, "mean_difference": -1.25, "mean_absolute_difference_as_percent_of_the_mean_size": null, "mean_absolute_difference_in_changes_between_members_as_percent_of_their_mean_size": 18.8}}}]}